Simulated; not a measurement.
{"formula": "K3YAc2Te6", "space_group": "C2/m", "property": "Bader charges", "method": {"name": "r²SCAN+rVV10, with Bader's analysis of the density", "program": "our DFT code", "known_error": "In our tests on over 100 crystals, our DFT code's and VASP's mean charges of an element differed by 0.01 e in the median, and by about 0.3 e at most, in perchlorates, where our DFT code's match a calculation with all the electrons."}, "notes": ["A Bader charge is not an oxidation state: in a salt it's usually smaller, and in an alloy it also counts how the atoms share the space.", "Our own script averages the atoms' charges, and gives any maximum of the density on a bond between two like atoms of a non-metal or metalloid to those atoms.", "The values leave out spin–orbit coupling.", "The remaining notes are on the crystal's structure and ground state.", "The gap in r²SCAN+rVV10 is typically 20 to 30% too narrow, by our tests.", "With spin–orbit coupling a gap in r²SCAN+rVV10 is usually too narrow, so it needn't be nearer the real one than the gap without."], "structure": {"cell": {"a": 8.148, "b": 14.117, "c": 8.552, "beta": 108.6}, "sites": [["K", "2a", 0, 0, 0], ["K", "4g", 0, 0.3289, 0], ["Y", "2d", 0, 0.5, 0.5], ["Ac", "4h", 0, 0.166, 0.5], ["Te", "4i", 0.2595, 0, 0.7226], ["Te", "8j", 0.2316, 0.3421, 0.7216]], "relaxed_in": "r²SCAN+rVV10", "starting_structure": "a calculated one from the Alexandria database"}, "values": {"mean_charges_e": {"K": 0.8, "Y": 1.9, "Ac": 1.92, "Te": -1.35}, "mean_basin_volumes_Å3": {"K": 22.8, "Y": 17.1, "Ac": 27.5, "Te": 54.3}}, "ground_state": {"method": "r²SCAN+rVV10", "program": "our DFT code", "energy_above_hull_meV_per_atom": 11, "magnetic_order": "none"}, "run_times": {"this_property": ["Our DFT code, r²SCAN+rVV10 single point with Bader charges (12 atoms, 100 k-points): 17 s on 16 vCPUs (Intel Xeon)."]}}